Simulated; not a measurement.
{"formula": "Hf2NiPd3Al2", "space_group": "P3m1", "property": "electric field gradients and quadrupole couplings", "method": {"name": "r²SCAN", "program": "our DFT code", "known_error": "In our tests on 74 crystals, 83 quadrupole couplings of various elements lay typically 10% from the measured ones, and within 25% four times in five, though small ones can be far off."}, "notes": ["The gradients are for atoms at rest. Vzz is the tensor's principal value of largest size. A coupling is the size of eQVzz/h, for the isotope's tabulated quadrupole moment Q (Stone, IAEA, INDC(NDS)-0833, 2021). A site's number counts its element's sites in the structure's order.", "Spin–orbit coupling is left out, which can move the gradients at and beside Hf. In our tests it moved some heavy elements' by next to nothing, and Bi's in Bi₂Se₃ by over half.", "The gradient at Ni is less sure than the known error says. In our repeats of gradients over 0.3 × 10²¹ V/m² that passed our other checks, our DFT code's and VASP's sizes differed by over a quarter at 17 of 48 sites of Ni and 12 of 44 of Ir, against 4% of all others."], "caution": "Some of these results are doubtful; see the notes after them.", "values": {"sites": {"Hf1": {"Vzz_1e21_V_per_m2": -15.7, "asymmetry": 0.0, "isotope": "177Hf", "quadrupole_coupling_size_MHz": 1278, "highest_NQR_line_MHz": 274}, "Hf2": {"Vzz_1e21_V_per_m2": -19.4, "asymmetry": 0.0, "isotope": "177Hf", "quadrupole_coupling_size_MHz": 1579, "highest_NQR_line_MHz": 338}, "Ni": {"Vzz_1e21_V_per_m2": -2.37, "asymmetry": 0.0, "isotope": "61Ni", "quadrupole_coupling_size_MHz": 9.28, "highest_NQR_line_MHz": 4.64}, "Pd1": {"Vzz_1e21_V_per_m2": -6.08, "asymmetry": 0.0, "isotope": "105Pd", "quadrupole_coupling_size_MHz": 97.0, "highest_NQR_line_MHz": 29.1}, "Pd2": {"Vzz_1e21_V_per_m2": -4.62, "asymmetry": 0.0, "isotope": "105Pd", "quadrupole_coupling_size_MHz": 73.7, "highest_NQR_line_MHz": 22.1}, "Pd3": {"Vzz_1e21_V_per_m2": -6.6, "asymmetry": 0.0, "isotope": "105Pd", "quadrupole_coupling_size_MHz": 105, "highest_NQR_line_MHz": 31.6}, "Al1": {"Vzz_1e21_V_per_m2": 4.03, "asymmetry": 0.0, "Vzz_axis": "along c", "isotope": "27Al", "quadrupole_coupling_size_MHz": 14.3, "highest_NQR_line_MHz": 4.28}, "Al2": {"Vzz_1e21_V_per_m2": 3.84, "asymmetry": 0.0, "Vzz_axis": "along c", "isotope": "27Al", "quadrupole_coupling_size_MHz": 13.6, "highest_NQR_line_MHz": 4.09}}}, "structure": {"cell": {"a": 4.211, "c": 8.435}, "sites": [["Hf", "1a", 0, 0, 0], ["Hf", "1b", "1/3", "2/3", 0.485], ["Ni", "1a", 0, 0, 0.3256], ["Pd", "1a", 0, 0, 0.6494], ["Pd", "1b", "1/3", "2/3", 0.1606], ["Pd", "1b", "1/3", "2/3", 0.8291], ["Al", "1c", "2/3", "1/3", 0.257], ["Al", "1c", "2/3", "1/3", 0.7398]], "relaxed_in": "r²SCAN", "starting_structure": "a calculated one from the Open Quantum Materials Database"}, "ground_state": {"method": "r²SCAN", "program": "our DFT code", "energy_above_hull_meV_per_atom": 18, "magnetic_order": "none"}, "notes_on_the_results": {"notes": ["By Löwdin's projections, Al1's p orbital along the axis of Vzz holds 0.74 electrons, and the two across it 0.93 each on average; Al2's p orbital along the axis of Vzz holds 0.71 electrons, and the two across it 0.89 each on average. These counts move charge from anions to cations, so they compare only between sites with like neighbours, and to about 0.03 electron. In our tests an imbalance of under 0.2 electron followed the gradient poorly.", "The gradient at Pd1, Pd2 and Pd3 is what is left of large parts that cancel. In our repeats of gradients over 0.3 × 10²¹ V/m² that passed our other checks, our DFT code's and VASP's sizes differed by over a quarter at 3 of 36 sites of Pd and 12 of 55 of Pt.", "At Hf1, Hf2, Ni, Pd1, Pd2 and Pd3, a coarser mesh of k-points may change the gradient by up to a quarter, or by 0.04 × 10²¹ V/m² where it is small."]}, "run_times": {"this_property": ["Our DFT code, r²SCAN single point with electric field gradients, 2 runs (8 atoms): 26 s (1,800 k-points) and 42 s (3,630 k-points) on 16 vCPUs (AMD EPYC).", "Our DFT code, r²SCAN single point (8 atoms, 882 k-points): 52 s on 4 vCPUs (AMD EPYC).", "Together these used 22 vCPU-minutes."]}}